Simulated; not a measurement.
{"formula": "MoNi6Sb", "space_group": "Pmm2", "property": "Mössbauer parameters", "of": {"nucleus": "121Sb"}, "method": {"name": "r²SCAN", "program": "dft", "known_error": "In our tests its isomer shifts missed 16 measured ones by 0.5 mm/s on average, and its quadrupole couplings missed 83 measured ones of various elements, three of them Sb's, by 10% in the median."}, "notes": ["The parameters are for atoms at rest. Velocities are for the γ ray of 37.13 keV. The coupling is eQVzz, for the ground level's tabulated quadrupole moment Q of −543 mb (Stone, IAEA, INDC(NDS)-0833, 2021).", "The isomer shift is against InSb, from the density at the nucleus by a straight line that is fitted to the measured shifts of 16 sites. In our tests that line put InSb itself at +0.47 mm/s, and not at zero. How well it ranks similar crystals hasn't been tested.", "Spin–orbit coupling is left out, which can move the gradients at and beside Sb. In our tests it moved some heavy elements' by next to nothing, and Bi's in Bi₂Se₃ by over half."], "structure": {"cell": {"a": 4.227, "b": 5.105, "c": 4.452}, "sites": [["Mo", "1a", 0, 0, 0], ["Ni", "1b", 0, 0.5, 0.0131], ["Ni", "1c", 0.5, 0, 0.6724], ["Ni", "2g", 0, 0.2458, 0.4927], ["Ni", "2h", 0.5, 0.2419, 0.1711], ["Sb", "1d", 0.5, 0.5, 0.6747]], "relaxed_in": "r²SCAN", "starting_structure": "a calculated one from the Open Quantum Materials Database"}, "values": {"sites": {"Sb": {"isomer_shift_mm_per_s": 3.89, "quadrupole_coupling_mm_per_s": 0.59, "Vzz_1e21_V_per_m2": -1.36, "asymmetry": 0.28, "Vzz_axis": "along c"}}}, "ground_state": {"method": "r²SCAN", "program": "dft", "energy_above_hull_meV_per_atom": 58, "magnetic_order": "none"}, "notes_on_the_results": {"notes": ["By Löwdin's projections, Sb's valence shell holds 1.54 s and 3.67 p electrons, of which the p orbital along the axis of Vzz holds 1.23 electrons, and the two across it 1.22 each on average. These counts move charge from anions to cations, so they compare only between sites with like neighbours, and to about 0.03 electron. In our tests an imbalance of under 0.2 electron followed the gradient poorly. In a few test crystals an s electron was worth about −19 mm/s of shift, and a p electron +1."]}, "run_times": {"this_property": ["r²SCAN single point with electric field gradients, 2 runs (8 atoms): 34 s (1,980 k-points) and 67 s (4,004 k-points) on 16 vCPUs (AMD EPYC).", "r²SCAN single point (8 atoms, 896 k-points): 81 s on 4 vCPUs (AMD EPYC).", "Together these used 32 vCPU-minutes."]}}